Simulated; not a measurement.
{"material": "amorphous Ta₀.₈Si₀.₂O₁.₄₆N₀.₆₃ on GaN", "family": "amorphous insulators on GaN and silicon carbide", "design": {"channel": "GaN", "host": "Ta", "guest": "Si", "share": 0.2, "nitrogen": 0.3}, "what": "one periodic stack of amorphous Ta₀.₈Si₀.₂O₁.₄₆N₀.₆₃ and GaN(0001), with two interfaces", "formula": "Ga120Ta28H18N144O57Si7", "method": "Quenched from the melt with the learned potential PET-MAD, and partly relaxed in r²SCAN with the channel's inner planes held. The barriers use this stack's line-up, HSE06 edges for the channel, and dielectric-dependent PBE0 edges for the vibrating glass. The channel is two mirrored halves, whose backs are capped with hydrogen and face each other across a gap.", "check_against_measurements": {"summary": "Barriers for holes were compared with 18 photoemission values from three groups, mostly of simple oxides on GaN. A change of insulator within one group's values was 0.63 eV off, against 1.03 eV for predicting no change, but among the metal oxides alone it was hardly better than predicting no change. Barriers for electrons failed the same check (1.6 eV off, no better than no change), and oxynitrides, the interface's own dipole and the other properties are unchecked.", "properties": {"barrier for holes": {"bar": "missed, with an error in a change of 0.63 eV, where 0.5 was allowed and predicting no change gives 1.03", "least_change_taken_as_resolved": "0.65 eV"}}, "failed": {"barrier for electrons": "an error in a change of 1.63 eV, against a bar of 0.50 and 1.60 for predicting no change"}}, "known_limit": "Against 12 measured cases on GaN and SiC, ten of this method's conduction edges were within about 0.8 eV, as often high as low. MgO's was about 3 eV too low, and that of an oxide of Al and Ti 1.5 eV too high. So a change in the barrier for electrons between insulators was no better than predicting none.", "caveats": ["By our own rule, a cell is partly crystallised if its cations' strongest Bragg peak is over half a perfect crystal's. Glassy ones have 0.15 to 0.4 of it, and some lie between.", "The hybrid's gaps of these glasses can miss those of real films by about 2 eV either way. Silica's is 9.9 eV against a measured 8.9 (Afanas'ev and Stesmans, 2000), and MgO's barriers on GaN are 2.3 eV for holes and 0.1 for electrons, against a measured 1.2 and 2.8 (Supardan and colleagues, 2019)."], "against_photoemission": "This very pair wasn't compared. In the check's Ta₂O₅ on GaN, the insulator's conduction edge over the channel's valence edge is 0.78 eV above one group's measured value, and the barrier for holes is 0.44 eV above one group's measured value. Nitrogen moves the valence edge, and this design may miss by another amount.", "quench_ps": 13.8, "partly_crystallised": false, "strongest_bragg_peak_of_the_cations": 0.318, "barriers_ev": {"electrons": 1.176, "holes": -0.2}, "r2scan_gap_at_one_k_point_ev": 0.867, "largest_force_left_ev_angstrom": 0.087, "structure_from_learned_potential": {"lattice_angstrom": [[9.567, 5.524, 0.0], [-9.567, 5.524, 0.0], [0.0, 0.0, 47.21]], "sites_fractional": [["Ga", 0.0034, 0.5024, 0.5957], ["Ga", 0.1699, 0.834, 0.5949], ["Ga", 0.0048, 0.0014, 0.5949], ["Ga", 0.169, 0.3348, 0.5958], ["Ga", 0.3361, 0.668, 0.5916], ["Ga", 0.3358, 0.1652, 0.5923], ["Ga", 0.5047, 0.5047, 0.5936], ["Ga", 0.6753, 0.8358, 0.5925], ["Ga", 0.5061, 0.0033, 0.5924], ["Ga", 0.6732, 0.3338, 0.5936], ["Ga", 0.8348, 0.6688, 0.5978], ["Ga", 0.8408, 0.1682, 0.5958], ["N", 0.1676, 0.6672, 0.5804], ["N", 0.3364, 0.9988, 0.58], ["N", 0.1705, 0.1698, 0.5805], ["N", 0.3347, 0.4983, 0.5807], ["N", 0.5065, 0.8361, 0.5797], ["N", 0.5041, 0.3347, 0.5815], ["N", 0.6731, 0.6682, 0.58], ["N", 0.8405, 0.0044, 0.5801], ["N", 0.6742, 0.1673, 0.58], ["N", 0.838, 0.5046, 0.5816], ["N", 0.0021, 0.8331, 0.5815], ["N", 0.004, 0.3369, 0.5813], ["Ga", 0.166, 0.6665, 0.5393], ["Ga", 0.3332, 0.9991, 0.5389], ["Ga", 0.1663, 0.1671, 0.5394], ["Ga", 0.333, 0.4988, 0.5393], ["Ga", 0.5013, 0.834, 0.5387], ["Ga", 0.5009, 0.3336, 0.5395], ["Ga", 0.6685, 0.6671, 0.5392], ["Ga", 0.8346, 0.0014, 0.5393], ["Ga", 0.6683, 0.1667, 0.5391], ["Ga", 0.8346, 0.5017, 0.5401], ["Ga", 0.9996, 0.8329, 0.5401], ["Ga", 0.0003, 0.3338, 0.5399], ["N", 0.0, 0.5, 0.5257], ["N", 0.1667, 0.8333, 0.5257], ["N", 0.0, 0.0, 0.5257], ["N", 0.1667, 0.3333, 0.5257], ["N", 0.3333, 0.6667, 0.5257], ["N", 0.3333, 0.1667, 0.5257], ["N", 0.5, 0.5, 0.5257], ["N", 0.6667, 0.8333, 0.5257], ["N", 0.5, 0.0, 0.5257], ["N", 0.6667, 0.3333, 0.5257], ["N", 0.8333, 0.6667, 0.5257], ["N", 0.8333, 0.1667, 0.5257], ["Ga", 0.0, 0.5, 0.4843], ["Ga", 0.1667, 0.8333, 0.4843], ["Ga", 0.0, 0.0, 0.4843], ["Ga", 0.1667, 0.3333, 0.4843], ["Ga", 0.3333, 0.6667, 0.4843], ["Ga", 0.3333, 0.1667, 0.4843], ["Ga", 0.5, 0.5, 0.4843], ["Ga", 0.6667, 0.8333, 0.4843], ["Ga", 0.5, 0.0, 0.4843], ["Ga", 0.6667, 0.3333, 0.4843], ["Ga", 0.8333, 0.6667, 0.4843], ["Ga", 0.8333, 0.1667, 0.4843], ["N", 0.1667, 0.6667, 0.4707], ["N", 0.3333, 1.0, 0.4707], ["N", 0.1667, 0.1667, 0.4707], ["N", 0.3333, 0.5, 0.4707], ["N", 0.5, 0.8333, 0.4707], ["N", 0.5, 0.3333, 0.4707], ["N", 0.6667, 0.6667, 0.4707], ["N", 0.8333, 1.0, 0.4707], ["N", 0.6667, 0.1667, 0.4707], ["N", 0.8333, 0.5, 0.4707], ["N", 0.0, 0.8333, 0.4707], ["N", 1.0, 0.3333, 0.4707], ["Ga", 0.1667, 0.6667, 0.4293], ["Ga", 0.3333, 1.0, 0.4293], ["Ga", 0.1667, 0.1667, 0.4293], ["Ga", 0.3333, 0.5, 0.4293], ["Ga", 0.5, 0.8333, 0.4293], ["Ga", 0.5, 0.3333, 0.4293], ["Ga", 0.6667, 0.6667, 0.4293], ["Ga", 0.8333, 1.0, 0.4293], ["Ga", 0.6667, 0.1667, 0.4293], ["Ga", 0.8333, 0.5, 0.4293], ["Ga", 0.0, 0.8333, 0.4293], ["Ga", 1.0, 0.3333, 0.4293], ["N", 0.0, 0.5, 0.4157], ["N", 0.1667, 0.8333, 0.4157], ["N", 0.0, 0.0, 0.4157], ["N", 0.1667, 0.3333, 0.4157], ["N", 0.3333, 0.6667, 0.4157], ["N", 0.3333, 0.1667, 0.4157], ["N", 0.5, 0.5, 0.4157], ["N", 0.6667, 0.8333, 0.4157], ["N", 0.5, 0.0, 0.4157], ["N", 0.6667, 0.3333, 0.4157], ["N", 0.8333, 0.6667, 0.4157], ["N", 0.8333, 0.1667, 0.4157], ["Ga", 0.0, 0.5, 0.3743], ["Ga", 0.1667, 0.8333, 0.3743], ["Ga", 0.0, 0.0, 0.3743], ["Ga", 0.1667, 0.3333, 0.3743], ["Ga", 0.3333, 0.6667, 0.3743], ["Ga", 0.3333, 0.1667, 0.3743], ["Ga", 0.5, 0.5, 0.3743], ["Ga", 0.6667, 0.8333, 0.3743], ["Ga", 0.5, 0.0, 0.3743], ["Ga", 0.6667, 0.3333, 0.3743], ["Ga", 0.8333, 0.6667, 0.3743], ["Ga", 0.8333, 0.1667, 0.3743], ["N", 0.1667, 0.6667, 0.3607], ["N", 0.3333, 1.0, 0.3607], ["N", 0.1667, 0.1667, 0.3607], ["N", 0.3333, 0.5, 0.3607], ["N", 0.5, 0.8333, 0.3607], ["N", 0.5, 0.3333, 0.3607], ["N", 0.6667, 0.6667, 0.3607], ["N", 0.8333, 1.0, 0.3607], ["N", 0.6667, 0.1667, 0.3607], ["N", 0.8333, 0.5, 0.3607], ["N", 0.0, 0.8333, 0.3607], ["N", 1.0, 0.3333, 0.3607], ["H", 0.3333, 1.0, 0.3391], ["H", 0.1667, 0.1667, 0.3391], ["H", 0.3333, 0.5, 0.3391], ["H", 0.5, 0.8333, 0.3391], ["H", 0.6667, 0.6667, 0.3391], ["H", 0.6667, 0.1667, 0.3391], ["H", 0.8333, 0.5, 0.3391], ["H", 0.0, 0.8333, 0.3391], ["H", 1.0, 0.3333, 0.3391], ["Ga", 0.9985, 0.5053, 0.9965], ["Ga", 0.1699, 0.8355, 0.0007], ["Ga", 0.0075, 0.0016, 0.9993], ["Ga", 0.1644, 0.3367, 0.0019], ["Ga", 0.333, 0.6703, 0.0047], ["Ga", 0.334, 0.1695, 0.0017], ["Ga", 0.5006, 0.5065, 0.0013], ["Ga", 0.67, 0.8353, 0.0003], ["Ga", 0.4977, 0.9979, 0.9988], ["Ga", 0.6665, 0.3343, 0.0071], ["Ga", 0.8357, 0.6713, 0.9998], ["Ga", 0.8337, 0.1682, 0.9999], ["N", 0.1618, 0.6667, 0.0139], ["N", 0.336, 0.0013, 0.0143], ["N", 0.1676, 0.1715, 0.0142], ["N", 0.3331, 0.5023, 0.0154], ["N", 0.5044, 0.8366, 0.0144], ["N", 0.5008, 0.3381, 0.0136], ["N", 0.6694, 0.67, 0.0136], ["N", 0.8394, 0.0031, 0.0126], ["N", 0.6638, 0.1651, 0.0134], ["N", 0.8329, 0.5018, 0.0135], ["N", 0.0034, 0.8342, 0.014], ["N", 0.9952, 0.338, 0.0126], ["Ga", 0.1648, 0.6665, 0.0553], ["Ga", 0.3337, 0.9994, 0.0553], ["Ga", 0.166, 0.1669, 0.0553], ["Ga", 0.3331, 0.4998, 0.056], ["Ga", 0.5015, 0.8344, 0.0555], ["Ga", 0.4986, 0.3339, 0.056], ["Ga", 0.6676, 0.6676, 0.0551], ["Ga", 0.835, 0.0004, 0.0545], ["Ga", 0.6661, 0.1645, 0.0556], ["Ga", 0.8357, 0.5023, 0.0554], ["Ga", 0.0008, 0.8339, 0.055], ["Ga", 0.9991, 0.3346, 0.0545], ["N", 0.0, 0.5, 0.0686], ["N", 0.1667, 0.8333, 0.0686], ["N", 0.0, 0.0, 0.0686], ["N", 0.1667, 0.3333, 0.0686], ["N", 0.3333, 0.6667, 0.0686], ["N", 0.3333, 0.1667, 0.0686], ["N", 0.5, 0.5, 0.0686], ["N", 0.6667, 0.8333, 0.0686], ["N", 0.5, 0.0, 0.0686], ["N", 0.6667, 0.3333, 0.0686], ["N", 0.8333, 0.6667, 0.0686], ["N", 0.8333, 0.1667, 0.0686], ["Ga", 0.0, 0.5, 0.11], ["Ga", 0.1667, 0.8333, 0.11], ["Ga", 0.0, 0.0, 0.11], ["Ga", 0.1667, 0.3333, 0.11], ["Ga", 0.3333, 0.6667, 0.11], ["Ga", 0.3333, 0.1667, 0.11], ["Ga", 0.5, 0.5, 0.11], ["Ga", 0.6667, 0.8333, 0.11], ["Ga", 0.5, 0.0, 0.11], ["Ga", 0.6667, 0.3333, 0.11], ["Ga", 0.8333, 0.6667, 0.11], ["Ga", 0.8333, 0.1667, 0.11], ["N", 0.1667, 0.6667, 0.1236], ["N", 0.3333, 1.0, 0.1236], ["N", 0.1667, 0.1667, 0.1236], ["N", 0.3333, 0.5, 0.1236], ["N", 0.5, 0.8333, 0.1236], ["N", 0.5, 0.3333, 0.1236], ["N", 0.6667, 0.6667, 0.1236], ["N", 0.8333, 1.0, 0.1236], ["N", 0.6667, 0.1667, 0.1236], ["N", 0.8333, 0.5, 0.1236], ["N", 0.0, 0.8333, 0.1236], ["N", 1.0, 0.3333, 0.1236], ["Ga", 0.1667, 0.6667, 0.165], ["Ga", 0.3333, 1.0, 0.165], ["Ga", 0.1667, 0.1667, 0.165], ["Ga", 0.3333, 0.5, 0.165], ["Ga", 0.5, 0.8333, 0.165], ["Ga", 0.5, 0.3333, 0.165], ["Ga", 0.6667, 0.6667, 0.165], ["Ga", 0.8333, 1.0, 0.165], ["Ga", 0.6667, 0.1667, 0.165], ["Ga", 0.8333, 0.5, 0.165], ["Ga", 0.0, 0.8333, 0.165], ["Ga", 1.0, 0.3333, 0.165], ["N", 0.0, 0.5, 0.1786], ["N", 0.1667, 0.8333, 0.1786], ["N", 0.0, 0.0, 0.1786], ["N", 0.1667, 0.3333, 0.1786], ["N", 0.3333, 0.6667, 0.1786], ["N", 0.3333, 0.1667, 0.1786], ["N", 0.5, 0.5, 0.1786], ["N", 0.6667, 0.8333, 0.1786], ["N", 0.5, 0.0, 0.1786], ["N", 0.6667, 0.3333, 0.1786], ["N", 0.8333, 0.6667, 0.1786], ["N", 0.8333, 0.1667, 0.1786], ["Ga", 0.0, 0.5, 0.2201], ["Ga", 0.1667, 0.8333, 0.2201], ["Ga", 0.0, 0.0, 0.2201], ["Ga", 0.1667, 0.3333, 0.2201], ["Ga", 0.3333, 0.6667, 0.2201], ["Ga", 0.3333, 0.1667, 0.2201], ["Ga", 0.5, 0.5, 0.2201], ["Ga", 0.6667, 0.8333, 0.2201], ["Ga", 0.5, 0.0, 0.2201], ["Ga", 0.6667, 0.3333, 0.2201], ["Ga", 0.8333, 0.6667, 0.2201], ["Ga", 0.8333, 0.1667, 0.2201], ["N", 0.1667, 0.6667, 0.2336], ["N", 0.3333, 1.0, 0.2336], ["N", 0.1667, 0.1667, 0.2336], ["N", 0.3333, 0.5, 0.2336], ["N", 0.5, 0.8333, 0.2336], ["N", 0.5, 0.3333, 0.2336], ["N", 0.6667, 0.6667, 0.2336], ["N", 0.8333, 1.0, 0.2336], ["N", 0.6667, 0.1667, 0.2336], ["N", 0.8333, 0.5, 0.2336], ["N", 0.0, 0.8333, 0.2336], ["N", 1.0, 0.3333, 0.2336], ["H", 0.3333, 1.0, 0.2552], ["H", 0.1667, 0.1667, 0.2552], ["H", 0.3333, 0.5, 0.2552], ["H", 0.5, 0.8333, 0.2552], ["H", 0.6667, 0.6667, 0.2552], ["H", 0.6667, 0.1667, 0.2552], ["H", 0.8333, 0.5, 0.2552], ["H", 0.0, 0.8333, 0.2552], ["H", 1.0, 0.3333, 0.2552], ["O", 0.932, 0.9969, 0.7352], ["N", 0.465, 0.9814, 0.7272], ["O", 0.9316, 0.4478, 0.8364], ["Ta", 0.1642, 0.4912, 0.7296], ["N", 0.4017, 0.1217, 0.7714], ["O", 0.7954, 0.1483, 0.9614], ["O", 0.8855, 0.8323, 0.8202], ["O", 0.7002, 0.2225, 0.8288], ["Si", 0.7628, 0.3922, 0.8338], ["O", 0.9361, 0.2537, 0.8004], ["Ta", 0.3235, 0.5051, 0.9444], ["N", 0.3941, 0.3835, 0.8598], ["Ta", 0.6782, 0.9932, 0.9401], ["N", 0.4983, 0.9654, 0.9588], ["Ta", 0.6907, 0.1842, 0.6578], ["O", 0.0134, 0.7228, 0.9164], ["Si", 0.242, 0.3218, 0.7841], ["O", 0.2211, 0.0262, 0.9163], ["N", 0.1037, 0.1733, 0.9012], ["Ta", 0.0504, 0.3634, 0.8359], ["N", 0.1705, 0.832, 0.6358], ["N", 0.1956, 0.9486, 0.805], ["O", 0.7736, 0.4974, 0.9213], ["O", 0.1157, 0.4213, 0.6922], ["N", 0.6891, 0.8431, 0.633], ["O", 0.4791, 0.5222, 0.963], ["Ta", 0.32, 0.9863, 0.6576], ["O", 0.1749, 0.1536, 0.783], ["N", 0.3153, 0.4077, 0.911], ["N", 0.3211, 0.6625, 0.7299], ["O", 0.3336, 0.1524, 0.9636], ["O", 0.5305, 0.2947, 0.72], ["Ta", 0.0277, 0.7827, 0.8153], ["Ta", 0.5213, 0.4238, 0.8245], ["Ta", 0.1796, 0.1755, 0.6549], ["O", 0.7126, 0.7497, 0.7687], ["O", 0.9538, 0.8958, 0.8809], ["O", 0.1672, 0.3735, 0.9639], ["Si", 0.4225, 0.8576, 0.879], ["N", 0.0148, 0.5114, 0.6378], ["Ta", 0.8448, 0.9837, 0.6571], ["O", 0.4097, 0.3946, 0.792], ["O", 0.5071, 0.0075, 0.6324], ["O", 0.846, 0.679, 0.9617], ["Ta", 0.0158, 0.7104, 0.7429], ["Ta", 0.7483, 0.1374, 0.7996], ["O", 0.36, 0.6883, 0.6296], ["Ta", 0.3356, 0.0382, 0.8354], ["O", 0.1975, 0.3885, 0.7582], ["Ta", 0.5313, 0.1543, 0.7443], ["O", 0.2426, 0.2035, 0.7299], ["N", 0.1349, 0.9225, 0.7457], ["Ta", 0.6544, 0.645, 0.6604], ["Si", 0.4998, 0.317, 0.6875], ["O", 0.4308, 0.7293, 0.8657], ["N", 0.2372, 0.0605, 0.8648], ["Ta", 0.7823, 0.8265, 0.7269], ["O", 0.0333, 0.1298, 0.684], ["Ta", 0.3484, 0.8194, 0.9379], ["Ta", 0.3815, 0.5396, 0.8795], ["O", 0.3522, 0.6547, 0.9174], ["Ta", 0.1151, 0.0466, 0.7158], ["O", 0.6687, 0.0037, 0.6738], ["Ta", 0.2968, 0.229, 0.8908], ["Ta", 0.6283, 0.4597, 0.8955], ["N", 0.8532, 0.1741, 0.6373], ["N", 0.0907, 0.7608, 0.8522], ["O", 0.5112, 0.1829, 0.6726], ["O", 0.0316, 0.5393, 0.739], ["O", 0.6816, 0.8552, 0.9607], ["O", 0.5813, 0.6237, 0.8257], ["N", 0.9941, 0.6765, 0.7822], ["O", 0.4785, 0.2845, 0.9079], ["O", 0.3528, 0.3003, 0.6765], ["Si", 0.9091, 0.6111, 0.9404], ["O", 0.6925, 0.309, 0.631], ["O", 0.5807, 0.6018, 0.8924], ["O", 0.4547, 0.2208, 0.8275], ["O", 0.0275, 0.6926, 0.6929], ["O", 0.6954, 0.1792, 0.7651], ["O", 0.6316, 0.8576, 0.7306], ["O", 0.2136, 0.8697, 0.9592], ["O", 0.1875, 0.4715, 0.8629], ["O", 0.8362, 0.3058, 0.6811], ["O", 0.6183, 0.4818, 0.6813], ["O", 0.281, 0.8325, 0.8977], ["O", 0.8456, 0.6907, 0.7328], ["O", 0.0558, 0.9931, 0.9624], ["Ta", 0.7095, 0.7896, 0.8056], ["Ta", 0.013, 0.357, 0.6568], ["N", 0.5214, 0.7085, 0.6795], ["O", 0.9841, 0.5412, 0.9587], ["O", 0.9554, 0.1889, 0.8537], ["O", 0.382, 0.8632, 0.6762], ["N", 0.0062, 0.0164, 0.6347], ["Ta", 0.5088, 0.8193, 0.6507], ["Si", 0.2015, 0.0169, 0.9501], ["Si", 0.2286, 0.0421, 0.7732], ["O", 0.5343, 0.5405, 0.6317], ["O", 0.3131, 0.6741, 0.9655], ["O", 0.3075, 0.1304, 0.6314], ["N", 0.1546, 0.323, 0.6369], ["N", 0.8361, 0.6673, 0.6396], ["N", 0.805, 0.8338, 0.6859], ["Ta", 0.9444, 0.0626, 0.8833], ["O", 0.5213, 0.9175, 0.9082], ["N", 0.2066, 0.0174, 0.6823], ["O", 0.6977, 0.4462, 0.8086], ["O", 0.441, 0.9653, 0.854], ["Ta", 0.465, 0.8239, 0.7122], ["Ta", 0.1046, 0.8563, 0.8861], ["Ta", 0.0061, 0.6767, 0.6545], ["N", 0.6868, 0.4323, 0.8606], ["N", 0.6915, 0.9493, 0.8087], ["O", 0.7976, 0.0336, 0.9075], ["O", 0.1906, 0.3712, 0.8123]]}, "structure_after_r2scan": {"lattice_angstrom": [[9.567, 5.524, 0.0], [-9.567, 5.524, 0.0], [0.0, 0.0, 47.21]], "sites_fractional": [["Ga", 0.0017, 0.5008, 0.5955], ["Ga", 0.1672, 0.8314, 0.5949], ["Ga", 0.0019, 0.9995, 0.595], ["Ga", 0.1674, 0.3336, 0.5956], ["Ga", 0.3346, 0.6667, 0.5915], ["Ga", 0.3331, 0.1633, 0.5927], ["Ga", 0.5036, 0.5035, 0.5936], ["Ga", 0.6727, 0.834, 0.5927], ["Ga", 0.504, 0.0013, 0.5927], ["Ga", 0.6712, 0.3319, 0.5936], ["Ga", 0.8332, 0.6667, 0.5977], ["Ga", 0.8382, 0.1664, 0.5957], ["N", 0.1662, 0.6656, 0.5803], ["N", 0.3343, 0.9974, 0.5803], ["N", 0.1687, 0.1681, 0.5806], ["N", 0.3339, 0.4973, 0.5806], ["N", 0.5049, 0.835, 0.5796], ["N", 0.5019, 0.3326, 0.5817], ["N", 0.6719, 0.6671, 0.5801], ["N", 0.8379, 0.0025, 0.5801], ["N", 0.6719, 0.1657, 0.58], ["N", 0.8361, 0.5025, 0.5816], ["N", 0.0003, 0.8318, 0.5815], ["N", 0.0022, 0.3353, 0.5813], ["Ga", 0.1657, 0.6664, 0.5393], ["Ga", 0.333, 0.9989, 0.5391], ["Ga", 0.1662, 0.1669, 0.5395], ["Ga", 0.3329, 0.4987, 0.5394], ["Ga", 0.5013, 0.8341, 0.5388], ["Ga", 0.5005, 0.3334, 0.5397], ["Ga", 0.6685, 0.6671, 0.5393], ["Ga", 0.8343, 0.0011, 0.5394], ["Ga", 0.6681, 0.1665, 0.5392], ["Ga", 0.8343, 0.5015, 0.5401], ["Ga", 0.9993, 0.8328, 0.5402], ["Ga", 0.0001, 0.3337, 0.54], ["N", 0.0, 0.5, 0.5257], ["N", 0.1667, 0.8333, 0.5257], ["N", 0.0, 0.0, 0.5257], ["N", 0.1667, 0.3333, 0.5257], ["N", 0.3333, 0.6667, 0.5257], ["N", 0.3333, 0.1667, 0.5257], ["N", 0.5, 0.5, 0.5257], ["N", 0.6667, 0.8333, 0.5257], ["N", 0.5, 0.0, 0.5257], ["N", 0.6667, 0.3333, 0.5257], ["N", 0.8333, 0.6667, 0.5257], ["N", 0.8333, 0.1667, 0.5257], ["Ga", 0.0, 0.5, 0.4843], ["Ga", 0.1667, 0.8333, 0.4843], ["Ga", 0.0, 0.0, 0.4843], ["Ga", 0.1667, 0.3333, 0.4843], ["Ga", 0.3333, 0.6667, 0.4843], ["Ga", 0.3333, 0.1667, 0.4843], ["Ga", 0.5, 0.5, 0.4843], ["Ga", 0.6667, 0.8333, 0.4843], ["Ga", 0.5, 0.0, 0.4843], ["Ga", 0.6667, 0.3333, 0.4843], ["Ga", 0.8333, 0.6667, 0.4843], ["Ga", 0.8333, 0.1667, 0.4843], ["N", 0.1667, 0.6667, 0.4707], ["N", 0.3333, 1.0, 0.4707], ["N", 0.1667, 0.1667, 0.4707], ["N", 0.3333, 0.5, 0.4707], ["N", 0.5, 0.8333, 0.4707], ["N", 0.5, 0.3333, 0.4707], ["N", 0.6667, 0.6667, 0.4707], ["N", 0.8333, 1.0, 0.4707], ["N", 0.6667, 0.1667, 0.4707], ["N", 0.8333, 0.5, 0.4707], ["N", 0.0, 0.8333, 0.4707], ["N", 1.0, 0.3333, 0.4707], ["Ga", 0.1667, 0.6667, 0.4293], ["Ga", 0.3333, 1.0, 0.4293], ["Ga", 0.1667, 0.1667, 0.4293], ["Ga", 0.3333, 0.5, 0.4293], ["Ga", 0.5, 0.8333, 0.4293], ["Ga", 0.5, 0.3333, 0.4293], ["Ga", 0.6667, 0.6667, 0.4293], ["Ga", 0.8333, 1.0, 0.4293], ["Ga", 0.6667, 0.1667, 0.4293], ["Ga", 0.8333, 0.5, 0.4293], ["Ga", 0.0, 0.8333, 0.4293], ["Ga", 1.0, 0.3333, 0.4293], ["N", 0.0, 0.5, 0.4157], ["N", 0.1667, 0.8333, 0.4157], ["N", 0.0, 0.0, 0.4157], ["N", 0.1667, 0.3333, 0.4157], ["N", 0.3333, 0.6667, 0.4157], ["N", 0.3333, 0.1667, 0.4157], ["N", 0.5, 0.5, 0.4157], ["N", 0.6667, 0.8333, 0.4157], ["N", 0.5, 0.0, 0.4157], ["N", 0.6667, 0.3333, 0.4157], ["N", 0.8333, 0.6667, 0.4157], ["N", 0.8333, 0.1667, 0.4157], ["Ga", 0.0, 0.5, 0.3743], ["Ga", 0.1667, 0.8333, 0.3743], ["Ga", 0.0, 0.0, 0.3743], ["Ga", 0.1667, 0.3333, 0.3743], ["Ga", 0.3333, 0.6667, 0.3743], ["Ga", 0.3333, 0.1667, 0.3743], ["Ga", 0.5, 0.5, 0.3743], ["Ga", 0.6667, 0.8333, 0.3743], ["Ga", 0.5, 0.0, 0.3743], ["Ga", 0.6667, 0.3333, 0.3743], ["Ga", 0.8333, 0.6667, 0.3743], ["Ga", 0.8333, 0.1667, 0.3743], ["N", 0.1667, 0.6667, 0.3607], ["N", 0.3333, 1.0, 0.3607], ["N", 0.1667, 0.1667, 0.3607], ["N", 0.3333, 0.5, 0.3607], ["N", 0.5, 0.8333, 0.3607], ["N", 0.5, 0.3333, 0.3607], ["N", 0.6667, 0.6667, 0.3607], ["N", 0.8333, 1.0, 0.3607], ["N", 0.6667, 0.1667, 0.3607], ["N", 0.8333, 0.5, 0.3607], ["N", 0.0, 0.8333, 0.3607], ["N", 1.0, 0.3333, 0.3607], ["H", 0.3333, 1.0, 0.3391], ["H", 0.1667, 0.1667, 0.3391], ["H", 0.3333, 0.5, 0.3391], ["H", 0.5, 0.8333, 0.3391], ["H", 0.6667, 0.6667, 0.3391], ["H", 0.6667, 0.1667, 0.3391], ["H", 0.8333, 0.5, 0.3391], ["H", 0.0, 0.8333, 0.3391], ["H", 1.0, 0.3333, 0.3391], ["Ga", 0.9949, 0.503, 0.9962], ["Ga", 0.1664, 0.8327, 0.0005], ["Ga", 0.0043, 0.9994, 0.9991], ["Ga", 0.1616, 0.3347, 0.0014], ["Ga", 0.3301, 0.6679, 0.0041], ["Ga", 0.3308, 0.1665, 0.0012], ["Ga", 0.4975, 0.5044, 0.0001], ["Ga", 0.6671, 0.8334, 0.9997], ["Ga", 0.4938, 0.9943, 0.998], ["Ga", 0.6645, 0.3329, 0.0065], ["Ga", 0.8328, 0.669, 0.9995], ["Ga", 0.8304, 0.1661, 0.9992], ["N", 0.1588, 0.6645, 0.0139], ["N", 0.3333, 0.9988, 0.0141], ["N", 0.1652, 0.1698, 0.0141], ["N", 0.3307, 0.5004, 0.0152], ["N", 0.5018, 0.8343, 0.0142], ["N", 0.4981, 0.3362, 0.0132], ["N", 0.6662, 0.6679, 0.0133], ["N", 0.8366, 0.0014, 0.0124], ["N", 0.6606, 0.1629, 0.0131], ["N", 0.8307, 0.5002, 0.0137], ["N", 0.0005, 0.8321, 0.014], ["N", 0.9923, 0.3359, 0.0124], ["Ga", 0.1644, 0.6663, 0.0551], ["Ga", 0.3336, 0.9991, 0.055], ["Ga", 0.1657, 0.1668, 0.0551], ["Ga", 0.3329, 0.4997, 0.0557], ["Ga", 0.5011, 0.8342, 0.0552], ["Ga", 0.4983, 0.3339, 0.0555], ["Ga", 0.667, 0.6673, 0.0547], ["Ga", 0.8345, 0.0001, 0.0543], ["Ga", 0.6656, 0.1641, 0.0552], ["Ga", 0.8353, 0.502, 0.0552], ["Ga", 0.0005, 0.8335, 0.0549], ["Ga", 0.9986, 0.3344, 0.0542], ["N", 0.0, 0.5, 0.0686], ["N", 0.1667, 0.8333, 0.0686], ["N", 0.0, 0.0, 0.0686], ["N", 0.1667, 0.3333, 0.0686], ["N", 0.3333, 0.6667, 0.0686], ["N", 0.3333, 0.1667, 0.0686], ["N", 0.5, 0.5, 0.0686], ["N", 0.6667, 0.8333, 0.0686], ["N", 0.5, 0.0, 0.0686], ["N", 0.6667, 0.3333, 0.0686], ["N", 0.8333, 0.6667, 0.0686], ["N", 0.8333, 0.1667, 0.0686], ["Ga", 0.0, 0.5, 0.11], ["Ga", 0.1667, 0.8333, 0.11], ["Ga", 0.0, 0.0, 0.11], ["Ga", 0.1667, 0.3333, 0.11], ["Ga", 0.3333, 0.6667, 0.11], ["Ga", 0.3333, 0.1667, 0.11], ["Ga", 0.5, 0.5, 0.11], ["Ga", 0.6667, 0.8333, 0.11], ["Ga", 0.5, 0.0, 0.11], ["Ga", 0.6667, 0.3333, 0.11], ["Ga", 0.8333, 0.6667, 0.11], ["Ga", 0.8333, 0.1667, 0.11], ["N", 0.1667, 0.6667, 0.1236], ["N", 0.3333, 1.0, 0.1236], ["N", 0.1667, 0.1667, 0.1236], ["N", 0.3333, 0.5, 0.1236], ["N", 0.5, 0.8333, 0.1236], ["N", 0.5, 0.3333, 0.1236], ["N", 0.6667, 0.6667, 0.1236], ["N", 0.8333, 1.0, 0.1236], ["N", 0.6667, 0.1667, 0.1236], ["N", 0.8333, 0.5, 0.1236], ["N", 0.0, 0.8333, 0.1236], ["N", 1.0, 0.3333, 0.1236], ["Ga", 0.1667, 0.6667, 0.165], ["Ga", 0.3333, 1.0, 0.165], ["Ga", 0.1667, 0.1667, 0.165], ["Ga", 0.3333, 0.5, 0.165], ["Ga", 0.5, 0.8333, 0.165], ["Ga", 0.5, 0.3333, 0.165], ["Ga", 0.6667, 0.6667, 0.165], ["Ga", 0.8333, 1.0, 0.165], ["Ga", 0.6667, 0.1667, 0.165], ["Ga", 0.8333, 0.5, 0.165], ["Ga", 0.0, 0.8333, 0.165], ["Ga", 1.0, 0.3333, 0.165], ["N", 0.0, 0.5, 0.1786], ["N", 0.1667, 0.8333, 0.1786], ["N", 0.0, 0.0, 0.1786], ["N", 0.1667, 0.3333, 0.1786], ["N", 0.3333, 0.6667, 0.1786], ["N", 0.3333, 0.1667, 0.1786], ["N", 0.5, 0.5, 0.1786], ["N", 0.6667, 0.8333, 0.1786], ["N", 0.5, 0.0, 0.1786], ["N", 0.6667, 0.3333, 0.1786], ["N", 0.8333, 0.6667, 0.1786], ["N", 0.8333, 0.1667, 0.1786], ["Ga", 0.0, 0.5, 0.2201], ["Ga", 0.1667, 0.8333, 0.2201], ["Ga", 0.0, 0.0, 0.2201], ["Ga", 0.1667, 0.3333, 0.2201], ["Ga", 0.3333, 0.6667, 0.2201], ["Ga", 0.3333, 0.1667, 0.2201], ["Ga", 0.5, 0.5, 0.2201], ["Ga", 0.6667, 0.8333, 0.2201], ["Ga", 0.5, 0.0, 0.2201], ["Ga", 0.6667, 0.3333, 0.2201], ["Ga", 0.8333, 0.6667, 0.2201], ["Ga", 0.8333, 0.1667, 0.2201], ["N", 0.1667, 0.6667, 0.2336], ["N", 0.3333, 1.0, 0.2336], ["N", 0.1667, 0.1667, 0.2336], ["N", 0.3333, 0.5, 0.2336], ["N", 0.5, 0.8333, 0.2336], ["N", 0.5, 0.3333, 0.2336], ["N", 0.6667, 0.6667, 0.2336], ["N", 0.8333, 1.0, 0.2336], ["N", 0.6667, 0.1667, 0.2336], ["N", 0.8333, 0.5, 0.2336], ["N", 0.0, 0.8333, 0.2336], ["N", 1.0, 0.3333, 0.2336], ["H", 0.3333, 1.0, 0.2552], ["H", 0.1667, 0.1667, 0.2552], ["H", 0.3333, 0.5, 0.2552], ["H", 0.5, 0.8333, 0.2552], ["H", 0.6667, 0.6667, 0.2552], ["H", 0.6667, 0.1667, 0.2552], ["H", 0.8333, 0.5, 0.2552], ["H", 0.0, 0.8333, 0.2552], ["H", 1.0, 0.3333, 0.2552], ["O", 0.9172, 0.9862, 0.7353], ["N", 0.4406, 0.9753, 0.7274], ["O", 0.9106, 0.4276, 0.8362], ["Ta", 0.156, 0.4866, 0.7292], ["N", 0.3819, 0.1052, 0.7734], ["O", 0.7868, 0.1426, 0.961], ["O", 0.8586, 0.8098, 0.8195], ["O", 0.6768, 0.201, 0.8296], ["Si", 0.7414, 0.3704, 0.8346], ["O", 0.9133, 0.2294, 0.8012], ["Ta", 0.3148, 0.4972, 0.9435], ["N", 0.3732, 0.3627, 0.8598], ["Ta", 0.6691, 0.9872, 0.9398], ["N", 0.4888, 0.9596, 0.958], ["Ta", 0.6843, 0.1793, 0.6578], ["O", 0.0014, 0.71, 0.9162], ["Si", 0.2244, 0.3083, 0.7831], ["O", 0.2111, 0.0135, 0.9165], ["N", 0.0901, 0.1586, 0.9031], ["Ta", 0.0317, 0.3446, 0.8352], ["N", 0.1641, 0.8248, 0.6356], ["N", 0.1668, 0.9331, 0.805], ["O", 0.7577, 0.486, 0.922], ["O", 0.1141, 0.4209, 0.6913], ["N", 0.6844, 0.8392, 0.6332], ["O", 0.4719, 0.5146, 0.9621], ["Ta", 0.3123, 0.9815, 0.6576], ["O", 0.1543, 0.1399, 0.782], ["N", 0.3003, 0.3974, 0.9102], ["N", 0.3091, 0.6618, 0.7301], ["O", 0.3247, 0.1445, 0.9633], ["O", 0.5162, 0.2868, 0.7214], ["Ta", 0.0034, 0.7642, 0.8152], ["Ta", 0.5009, 0.4037, 0.8241], ["Ta", 0.1724, 0.1742, 0.6552], ["O", 0.6838, 0.732, 0.7677], ["O", 0.9366, 0.8791, 0.8811], ["O", 0.1597, 0.3664, 0.9635], ["Si", 0.4081, 0.8437, 0.8784], ["N", 0.0098, 0.5073, 0.6373], ["Ta", 0.8383, 0.9783, 0.6575], ["O", 0.3913, 0.3757, 0.7915], ["O", 0.5046, 0.0042, 0.6324], ["O", 0.8381, 0.6724, 0.9617], ["Ta", 0.9991, 0.6958, 0.7425], ["Ta", 0.7245, 0.1168, 0.8], ["O", 0.3581, 0.6844, 0.6294], ["Ta", 0.3125, 0.018, 0.8346], ["O", 0.1899, 0.3795, 0.7567], ["Ta", 0.512, 0.145, 0.7459], ["O", 0.2293, 0.1872, 0.7294], ["N", 0.1192, 0.9076, 0.7456], ["Ta", 0.6482, 0.6372, 0.6612], ["Si", 0.4916, 0.3093, 0.6884], ["O", 0.417, 0.7148, 0.8652], ["N", 0.2213, 0.0462, 0.865], ["Ta", 0.7666, 0.8178, 0.7272], ["O", 0.0269, 0.1223, 0.6841], ["Ta", 0.3371, 0.8098, 0.9371], ["Ta", 0.365, 0.5235, 0.8778], ["O", 0.3373, 0.6449, 0.9171], ["Ta", 0.1006, 0.0306, 0.7157], ["O", 0.6623, 0.999, 0.6741], ["Ta", 0.2804, 0.212, 0.8917], ["Ta", 0.611, 0.4453, 0.896], ["N", 0.8477, 0.17, 0.637], ["N", 0.0803, 0.7522, 0.8517], ["O", 0.5062, 0.1784, 0.6732], ["O", 0.0167, 0.526, 0.7384], ["O", 0.6746, 0.8499, 0.9603], ["O", 0.5546, 0.6013, 0.8257], ["N", 0.978, 0.6621, 0.7821], ["O", 0.4622, 0.2702, 0.9087], ["O", 0.3454, 0.2934, 0.677], ["Si", 0.8964, 0.6005, 0.94], ["O", 0.6858, 0.3038, 0.6311], ["O", 0.5647, 0.5871, 0.8913], ["O", 0.4307, 0.2022, 0.8279], ["O", 0.0176, 0.6858, 0.6932], ["O", 0.6738, 0.1601, 0.7655], ["O", 0.6225, 0.8615, 0.7298], ["O", 0.2036, 0.8613, 0.9596], ["O", 0.172, 0.4549, 0.862], ["O", 0.832, 0.3027, 0.6807], ["O", 0.6121, 0.473, 0.6816], ["O", 0.2676, 0.8193, 0.8974], ["O", 0.8308, 0.6802, 0.7328], ["O", 0.0476, 0.987, 0.9624], ["Ta", 0.6821, 0.7669, 0.805], ["Ta", 0.0066, 0.3544, 0.6568], ["N", 0.5141, 0.6965, 0.6794], ["O", 0.971, 0.5297, 0.9586], ["O", 0.9476, 0.1707, 0.8535], ["O", 0.3771, 0.8577, 0.6762], ["N", 0.9993, 0.0134, 0.6348], ["Ta", 0.5039, 0.8119, 0.6515], ["Si", 0.1924, 0.0078, 0.9501], ["Si", 0.208, 0.0269, 0.7732], ["O", 0.5327, 0.5356, 0.6316], ["O", 0.3051, 0.6677, 0.9655], ["O", 0.3, 0.125, 0.6319], ["N", 0.1488, 0.3183, 0.6366], ["N", 0.8336, 0.6634, 0.6392], ["N", 0.7987, 0.8271, 0.686], ["Ta", 0.9328, 0.0486, 0.884], ["O", 0.5072, 0.9062, 0.9078], ["N", 0.1972, 0.0045, 0.6826], ["O", 0.6766, 0.4251, 0.8091], ["O", 0.4217, 0.9466, 0.8528], ["Ta", 0.4523, 0.8253, 0.7129], ["Ta", 0.091, 0.8444, 0.8855], ["Ta", 0.0006, 0.672, 0.6547], ["N", 0.6673, 0.4126, 0.8613], ["N", 0.6666, 0.9278, 0.8086], ["O", 0.7819, 0.0224, 0.9067], ["O", 0.1722, 0.3599, 0.8108]]}, "definitions": "The barrier for holes is the channel's valence edge less the insulator's, and that for electrons is the insulator's conduction edge less the channel's. By our own rule, the glass's valence edge passes over one filled level for every 20 anions, which in oxides usually puts it 0.2 to 0.7 eV under the highest, and with nitrogen can put it further. Its conduction edge passes over up to as many empty levels that are spread over fewer than ten atoms.", "run_times": ["r²SCAN and HSE06 on the channel's crystal (4 atoms): 11 s on 16 vCPUs (Intel Xeon).", "melt, quench and vibrations of the glass with PET-MAD, 6 runs (108 atoms): 2,252 to 3,412 s each on 4 vCPUs (AMD EPYC).", "r²SCAN relaxation of the glass in the DFT code, 6 runs (108 atoms): 176 to 829 s each on 16 vCPUs (AMD EPYC, Intel Xeon).", "levels of the glass in the DFT code, once with HSE06 and twice with dielectric-dependent PBE0, 6 runs (108 atoms): 204 to 554 s each on 16 vCPUs (AMD EPYC, Intel Xeon).", "melt and quench of the insulator on the channel with PET-MAD, 10 runs (284 atoms): 505 to 2,742 s each on 16 vCPUs (AMD EPYC, Intel Xeon).", "r²SCAN relaxation of the stack in the DFT code, 10 runs (374 atoms): 469 to 1,177 s each on 16 vCPUs (Intel Xeon)."]}